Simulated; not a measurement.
{"title": "In(CH₃)₂* → InCH₃* + CH₃*, at neighbouring atoms of two dimers in one row (Ge–In(CH₃)₂ and Ge–CH₃) on Ge(001)-2×1", "sort": "decomposition of an adsorbed fragment", "process": "epitaxy on Ge from the vapour, or its doping, pretreatment or contamination", "equation": "In(CH₃)₂* → InCH₃* + CH₃*", "surface": "Ge(001)-2×1: rows of dimers, eight to a cell. It is clean but for the reacting site. The site is neighbouring atoms of two dimers in one row (Ge and Ge), of which the first bears In(CH₃)₂ and the second CH₃. In the equation, * marks a group on the surface.", "series": [{"series": "decomposition of an adsorbed fragment, as the site changes (reaction: In(CH₃)₂* → InCH₃* + CH₃*; crystal: Ge; face: (001)-2×1; cover of the other sites: none; other atom's group: CH₃)", "what_changes": "the site", "here": "at neighbouring atoms of two dimers in one row (Ge–In(CH₃)₂ and Ge–CH₃)"}, {"series": "decomposition of an adsorbed fragment, as the crystal changes (reaction: In(CH₃)₂* → InCH₃* + CH₃*; face: (001)-2×1; cover of the other sites: none; site: neighbouring atoms of two dimers in one row; other atom's group: CH₃)", "what_changes": "the crystal", "here": "Ge, at neighbouring atoms of two dimers in one row (Ge–In(CH₃)₂ and Ge–CH₃)"}, {"series": "decomposition of an adsorbed fragment, as the reaction changes (crystal: Ge; face: (001)-2×1; cover of the other sites: none; site: neighbouring atoms of two dimers in one row; other atom's group: CH₃)", "what_changes": "the reaction", "here": "In(CH₃)₂* → InCH₃* + CH₃*, at neighbouring atoms of two dimers in one row (Ge–In(CH₃)₂ and Ge–CH₃)"}], "method": {"slab": "The slab has 7 atomic layers, and was built at the bulk's r²SCAN+rVV10 lattice constants. Its lowest two layers are held, as is the underside's ending of H. The top's reconstruction and cover were chosen, and weren't tested against others. For this record DFT relaxed all but the 64 held atoms of the slab's 157 (InGe₁₁₂C₃H₄₁), in a periodic cell of 16.00 by 16.00 Å at 90° (2.56 nm²) that is 27.5 Å high.", "dft": "Plane-wave PAW DFT in our DFT code, with a cutoff of 510 eV (around which the plane waves fade out), the single k-point (0.25, 0.25), Gaussian smearing of 0.02 eV and a dipole correction. Structures were converged on r²SCAN+rVV10's own forces, to 0.03 eV/Å unless a doubt says otherwise, by our optimiser, in which a learned potential only chooses the next point. Each energy is then a single point with a search for lower electronic states, magnetic ones included. The values in HSE06-D3(BJ), rev-vdW-DF2 and RPBE are such single points on r²SCAN+rVV10's structures, and not those methods' own minima or saddles. RPBE has no dispersion term, so can put a state that dispersion binds, as it does a large adsorbed molecule, far too high.", "search": "Paths were searched with the potential PET-MAD (PET-MAD-S 1.6, learned from r²SCAN without spin), with D3(BJ) added. From 3 choices of reacting atoms it relaxed 109 poses with the bonds half made, tried to climb from 16 of them to saddles, and drove the bonds from 10 other starts, and found 8 paths, repeats included. The choices were of these sorts: the group's CH₃ moves to a surface Ge atom that is bonded to its site, and its In atom bonds to a surface Ge atom that is bonded to its site; the group's CH₃ moves to a surface Ge atom that is bonded to its site, and its In atom bonds to a surface Ge atom that is two bonds from its site; the group's CH₃ moves to a surface Ge atom that is two bonds from its site, and its In atom bonds to a surface Ge atom that is bonded to its site. 4 of the lowest paths were then tried in DFT. The record gives one that runs downhill from the gas if there is one, and otherwise the lowest, preferring those without side reactions. Each saddle has a negative curvature in DFT, and was followed down on both sides. A lower path, or another reaction altogether, may exist.", "zero_point_terms": "They are harmonic, from the vibrations of 17 atoms at and around the reacting bonds, with all the others held. Each is for r²SCAN+rVV10's own states, and needn't suit a method whose value is between others.", "warnings": "The optimiser's points go through the program's interface for dynamics, which can warn of a trajectory's energy whenever the search jumps to an unrelated structure. A real change of electronic state at a given structure shows against its single point, and is then listed as a doubt."}, "known_errors": ["This sort of step missed our check against measurements. Against a barrier that we estimated from the measured lifetime of SiH₃ on Si(001) and an assumed prefactor, with zero-point terms added and the lowest of our mechanisms, r²SCAN+rVV10 was 0.34 eV too low (36% of its size). On the same structures the error was 0.34 eV (37%) in HSE06-D3(BJ), 0.53 eV (56%) in rev-vdW-DF2, 0.40 eV (43%) in RPBE.", "In 94 random steps of this kind, a second search with two to four times the tries found a path more than 0.1 eV lower, or one with no barrier, in 6, where barriers averaged 1.0 eV. Six slower ones hadn't ended, and neither search can find a mechanism that wasn't among its routes.", "On our structures, mostly of non-metals, VASP's single points repeated 133 of r²SCAN+rVV10's barriers to 0.008 eV on average (1% of their mean size), and 159 reaction energies to 0.012 eV (1%). A finer k-mesh moved such values by under 0.01 eV on average (under 1%), and by 0.17 eV at most.", "Energies are electronic ones, extrapolated to no smearing, with no zero-point, thermal or entropy terms and no spin–orbit coupling. They hold for this slab and coverage, and the slab's size wasn't varied for this case."], "doubts": ["Some of these results are doubtful; see the notes after them."], "reacting_bonds": {"site_and_mechanism": "the group's CH₃ moves to a surface Ge atom that is bonded to its site, and its In atom bonds to a surface Ge atom that is two bonds from its site", "bonds_to_form": ["C154–Ge12", "In149–Ge7"], "bonds_to_break": ["In149–C154"]}, "outcome": "One saddle was found on the path.", "values": [{"quantity": "barrier", "definition": "The energy of the saddle less that of the surface before the step.", "eV": null}, {"quantity": "reverse barrier", "definition": "The energy of the saddle less that of the path's end.", "eV": null}, {"quantity": "reaction energy", "definition": "The energy of the path's end less that of the surface before the step. It's negative where the step releases energy. The product is the minimum in which this path ends, and may not be the lowest.", "eV": {"r²SCAN+rVV10": -0.94, "HSE06-D3(BJ)": -0.95, "rev-vdW-DF2": -0.81, "RPBE": -0.74}, "agreement": "The slab's 3 methods with dispersion agree on the sign, and span 0.14 eV, or 15% of r²SCAN+rVV10's value. RPBE, without dispersion, has the same sign as r²SCAN+rVV10.", "zero_point_term_to_add_eV": {"r²SCAN+rVV10": 0.03}}], "notes": ["A separate search over sites and conformers found no product of this equation alone that lies more than 0.05 eV below this path's.", "No rate is given, since the barrier or the vibrations that were calculated don't support one."], "states": {"about": "All of these are r²SCAN+rVV10's, unless a key names another method. An atom's number is its place in the cell, and a bonded neighbour is any atom within about 1.3 times the sum of the covalent radii, which at a saddle can be a mere contact. Energies count from the surface before the step, with any arriving gas far away. An imaginary wavenumber is from DFT's curvature along a direction that the optimiser's model gave, so its size is a lower limit. Bader's charges are left out where their basins were doubtful, and on a slab with covalent bonds between like atoms, where their signs can mislead. Löwdin's are on another scale, and are too positive by the electrons that their orbitals miss, as their mean shows. A slab's gap and edges are those of the whole thin slab at its k-points, surface states and underside included, so they aren't the material's own. Those points omit Γ, so they can overstate even the slab's gap, and serve only to compare states. The dipole is the whole cell's, and is positive where its positive end is on top.", "in_order": [{"state": "the surface before the step", "is": "a minimum", "energy_eV": 0.0, "lengths_Å": {"C154–Ge12": 4.53, "In149–Ge7": 2.86, "In149–C154": 2.16}, "bonded_neighbours_Å": {"Ge7": "Ge8 2.48, Ge23 2.50, Ge19 2.50, In149 2.86", "Ge12": "Ge28 2.43, Ge24 2.44, Ge11 2.49", "In149": "C150 2.16, C154 2.16, Ge11 2.80, Ge7 2.86", "C154": "H155 1.09, H156 1.09, H157 1.09, In149 2.16"}, "loewdin_charges_e": {"Ge7": -0.13, "Ge12": 0.2, "In149": 0.69, "C154": -0.76, "mean of all atoms": 0.03}, "gap_eV": {"r²SCAN+rVV10": 0.65, "HSE06-D3(BJ)": 0.98}, "band_edges_from_the_vacuum_eV": {"r²SCAN+rVV10": {"highest_filled": -4.86, "lowest_empty": -4.21}, "HSE06-D3(BJ)": {"highest_filled": -4.96, "lowest_empty": -3.98}}, "dipole_e_Å": 0.16}, {"state": "the path's start", "is": "a minimum", "energy_eV": 0.0, "lengths_Å": {"C154–Ge12": 4.5, "In149–Ge7": 2.86, "In149–C154": 2.16}}, {"state": "the saddle", "is": "a saddle", "energy_eV": 0.7, "lengths_Å": {"C154–Ge12": 2.51, "In149–Ge7": 2.93, "In149–C154": 2.43}, "angles_deg": {"In149–C154–Ge12": 101, "C154–In149–Ge7": 103}, "imaginary_wavenumber_per_cm": 421, "bonded_neighbours_Å": {"Ge7": "Ge23 2.48, Ge8 2.50, Ge19 2.54, In149 2.93", "Ge12": "Ge24 2.46, Ge28 2.49, Ge11 2.53", "In149": "C150 2.16, C154 2.43, Ge11 2.70, Ge7 2.93", "C154": "H155 1.08, H156 1.08, H157 1.09, In149 2.43"}, "loewdin_charges_e": {"Ge7": -0.13, "Ge12": 0.21, "In149": 0.63, "C154": -0.7, "mean of all atoms": 0.03}, "gap_eV": {"r²SCAN+rVV10": 0.66, "HSE06-D3(BJ)": 0.99}, "dipole_e_Å": 0.32}, {"state": "the path's end", "is": "a minimum", "energy_eV": -0.94, "lengths_Å": {"C154–Ge12": 1.97, "In149–Ge7": 2.75, "In149–C154": 4.57}, "bonded_neighbours_Å": {"Ge7": "Ge8 2.49, Ge19 2.50, Ge23 2.50, In149 2.75", "Ge12": "C154 1.97, Ge24 2.45, Ge28 2.48, Ge11 2.51", "In149": "C150 2.17, Ge11 2.65, Ge7 2.75, Ge23 3.19", "C154": "H157 1.09, H155 1.09, H156 1.09, Ge12 1.97"}, "loewdin_charges_e": {"Ge7": -0.12, "Ge12": 0.31, "In149": 0.54, "C154": -0.68, "mean of all atoms": 0.03}, "gap_eV": {"r²SCAN+rVV10": 0.58, "HSE06-D3(BJ)": 0.92}, "dipole_e_Å": 0.36}]}, "structures": {"about": "Positions in Å of the reacting groups and the atoms that hold them, with the vacuum along +z. The slab is periodic in its plane, so two bonded atoms may be printed a cell apart. The minima and saddles are r²SCAN+rVV10's.", "the path's start": "Ge7 8.62 4.11 15.52; Ge8 11.02 3.96 14.89; Ge11 8.60 7.92 15.48; Ge12 11.01 8.10 14.89; Ge19 8.05 2.09 14.17; Ge23 8.13 6.00 13.97; Ge24 11.95 6.03 14.01; Ge28 11.92 10.24 14.15; In149 8.20 6.09 17.55; C150 6.07 5.93 17.89; C154 9.98 6.07 18.77; H155 10.08 7.02 19.30; H156 9.94 5.26 19.49; H157 10.85 5.93 18.13", "the saddle": "Ge7 8.66 4.19 15.56; Ge8 11.06 3.96 14.88; Ge11 8.60 7.89 15.30; Ge12 11.11 8.03 15.10; Ge19 8.06 2.12 14.23; Ge23 8.12 5.95 13.90; Ge24 11.93 6.02 13.95; Ge28 11.90 10.21 14.18; In149 8.69 6.36 17.53; C150 7.79 5.99 19.46; C154 10.99 7.15 17.45; H155 10.54 8.13 17.46; H156 11.85 7.00 18.09; H157 10.96 6.48 16.60", "the path's end": "Ge7 8.68 4.12 15.45; Ge8 11.10 3.97 14.91; Ge11 8.76 7.91 15.32; Ge12 11.27 8.03 15.32; Ge19 8.05 2.06 14.18; Ge23 8.16 5.99 13.87; Ge24 11.94 6.06 14.01; Ge28 11.85 10.13 14.15; In149 7.73 6.17 17.02; C150 5.93 5.80 18.18; C154 11.96 7.89 17.16; H155 11.61 8.75 17.73; H156 13.05 7.90 17.13; H157 11.62 6.97 17.62"}, "notes_on_the_results": {"doubts": ["As relaxed, the surface differs from the surface as it was built and described: it has gained 1 Ge–In bond."]}, "run_times": ["relaxations with the learned potential PET-MAD and D3(BJ) (157 atoms): 208 s on 8 vCPUs (AMD EPYC).", "r²SCAN+rVV10 relaxation in our DFT code, with the learned potential PET-MAD choosing the steps, 7 runs (157 atoms): 140 to 474 s each on 16 vCPUs (AMD EPYC, Intel Xeon).", "r²SCAN+rVV10 single point in our DFT code, with a search for lower electronic states, 10 runs (157 atoms): 265 to 1,114 s each on 16 vCPUs (AMD EPYC, Intel Xeon).", "search for the step's paths with the learned potential PET-MAD and D3(BJ) (157 atoms): 3,722 s on 16 vCPUs (AMD EPYC).", "r²SCAN+rVV10 search for saddles and their ends in our DFT code, with the learned potential PET-MAD choosing the steps (157 atoms): 17,248 s on 16 vCPUs (AMD EPYC).", "rev-vdW-DF2 single point in our DFT code, with a search for lower electronic states (157 atoms): 231 s on 16 vCPUs (Intel Xeon).", "RPBE single point in our DFT code, with a search for lower electronic states (157 atoms): 200 s on 16 vCPUs (AMD EPYC).", "HSE06-D3(BJ) single point in our DFT code, with a search for lower electronic states (157 atoms): 42 s on one H200.", "rev-vdW-DF2 single points on 2 structures in our DFT code, with a search for lower electronic states (157 atoms): 393 s on 16 vCPUs (Intel Xeon).", "RPBE single points on 2 structures in our DFT code, with a search for lower electronic states (157 atoms): 599 s on 16 vCPUs (Intel Xeon).", "HSE06-D3(BJ) single points on 2 structures in our DFT code, with a search for lower electronic states (157 atoms): 80 s on one H200.", "r²SCAN+rVV10 force constants by finite differences in our DFT code, 3 runs (157 atoms): 3,995 to 5,307 s each on 16 vCPUs (AMD EPYC).", "search for the lowest product with the learned potential PET-MAD and D3(BJ) (157 atoms): 602 s on 16 vCPUs (AMD EPYC)."]}